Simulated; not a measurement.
{"formula": "Y3SbP", "space_group": "Pnma", "property": "relaxed structure and formation energy", "method": {"name": "r²SCAN+rVV10", "program": "dft", "known_error": "On compounds with a large volume per atom in our tests, it missed measured formation enthalpies by 0.06 eV per atom and volumes by 1.7% on average. Its competing phases and elements may have used any of our builds. Put on one zero, their energies agreed within 0.13 meV per atom in nine of ten, but about one magnetic run in fifty ended in another state."}, "notes": ["The values with spin–orbit coupling rest on a further run, with no atom moved and the spins started along c. All the others leave it out.", "The hull is built from a list of measured and predicted phases of these elements, in the same method. Most of those were relaxed by a learned potential and then loosely by DFT, which in a few left the potential's cell as it was.", "In our tests the cohesive energies of 22 transition metals missed by 0.4 eV per atom on average, and a compound carries its elements' errors in proportion.", "The states at the Fermi level are averaged over about 0.1 eV.", "A label such as Y1 counts that element's sites, in the structure's order.", "Our list of phases has no other structure of this formula, so none was compared."], "caution": "Some of these results are doubtful; see the notes after them.", "values": {"formation_energy_eV_per_atom": -1.327, "energy_above_hull_meV_per_atom": 42, "cohesive_energy_eV_per_atom": 5.2, "band_gap_eV": 0.0, "states_at_fermi_level_per_eV_per_atom": 0.55, "unenhanced_sommerfeld_coefficient_mJ_per_K2_per_mol_of_atoms": 1.3, "density_g_per_cm3": 5.39, "volume_Å3_per_atom": 25.83, "magnetic_order": "ferromagnetic", "kind_of_order_is_decided_in_this_method": false, "net_moment_μB_per_formula_unit": 0.19, "formation_energy_with_spin_orbit_eV_per_atom": -1.327, "band_gap_with_spin_orbit_eV": 0.0, "states_at_fermi_level_with_spin_orbit_per_eV_per_atom": 0.55, "dimensions_of_bonding": 3, "is_polar": false, "nearest_neighbours_Å": {"Y–P": 2.64, "Y–Sb": 3.19}, "neighbours": {"Y1": "3 P (1 at 2.73 and 2 at 2.78 Å), 2 Sb at 3.25 and 3.40 Å and 5 Y (1 at 3.58, 2 at 3.59 and 2 at 3.63 Å)", "Y2": "2 P at 2.74 Å (100° apart), 3 Sb (2 at 3.19 and 1 at 3.60 Å) and 5 Y (2 at 3.47, 1 at 3.58 and 2 at 3.63 Å)", "Y3": "1 P at 2.64 Å, 4 Sb (2 at 3.19 and 2 at 3.20 Å) and 2 Y at 3.59 Å", "Sb": "9 Y at 3.19 to 3.60 Å", "P": "6 Y at 2.64 to 2.78 Å [PY₆ octahedron, angles 81 to 100°]"}, "lowest_mixture_of_other_formulas": [{"formula": "Y5Sb2P", "space_group": "Pnma", "share_of_atoms": 0.686, "formation_energy_eV_per_atom": -1.233, "structure_is_by_analogy": true}, {"formula": "Y6SbP4", "space_group": "Cmcm", "share_of_atoms": 0.314, "formation_energy_eV_per_atom": -1.665, "structure_is_from": "Alexandria"}], "energy_above_that_mixture_meV_per_atom": 42}, "structure": {"cell": {"a": 8.386, "b": 4.186, "c": 14.715}, "sites": [["Y", "4c", 0.0225, 0.25, 0.11], ["Y", "4c", 0.1611, 0.25, 0.5196], ["Y", "4c", 0.3093, 0.25, 0.7839], ["Sb", "4c", 0.4102, 0.25, 0.1785], ["P", "4c", 0.1733, 0.25, 0.9454]], "relaxed_in": "r²SCAN+rVV10", "before_relaxation": {"source": "a calculated one from the Alexandria database", "space_group": "Pnma", "cell": {"a": 8.403, "b": 4.199, "c": 14.845}, "sites": [["Y", "4c", 0.0212, 0.25, 0.1094], ["Y", "4c", 0.1612, 0.25, 0.5221], ["Y", "4c", 0.3126, 0.25, 0.7852], ["Sb", "4c", 0.4053, 0.25, 0.1805], ["P", "4c", 0.1751, 0.25, 0.9462]]}}, "notes_on_the_results": {"notes": ["DFT reaches this structure both by itself and after a learned potential has taken the relaxation's first steps. No distortion of lower symmetry was looked for, except any that an order of spins or orbitals brings, so the crystal may be unstable against one.", "Through its 3 P, Y1 shares edges with 3 Y, and corners with 9 Y (Y–P–Y 83 to 178°). Through its 2 P, Y2 shares an edge with 1 Y, and corners with 8 Y (Y–P–Y 83 to 172°). Through its 1 P, Y3 shares corners with 5 Y (Y–P–Y 89 to 178°). That count leaves out Sb.", "The formation energy is relative to hcp Y (ferromagnetic in r²SCAN+rVV10, unlike the real metal; the moments lower that metal by about 40 meV per Y atom), rhombohedral Sb and black P (measured enthalpies usually start from red P or else from white P, which lies higher).", "The magnetic order is undecided, since a rougher run with opposed spins, which are slight within the atomic spheres, ended near or below parallel spins and wasn't followed up. DFT often gives a metal weak moments that the real one lacks, so this one's may not be real."]}, "run_times": {"relaxation_and_ground_state": ["The learned potential PET-MAD, first guess at the structure, which DFT may not use (20 atoms): 10 s on 4 vCPUs (AMD EPYC).", "r²SCAN+rVV10 single point, 2 runs (20 atoms, 16 k-points, spin-polarised): 21 to 25 s each on 4 vCPUs (AMD EPYC).", "r²SCAN+rVV10 single point, 10 runs (20 atoms): from 9 s (72 k-points, light settings) to 96 s (72 k-points, spin-polarised, light settings) on 16 vCPUs, summing to 7.8 min.", "r²SCAN+rVV10 relaxation, 3 runs (20 atoms, spin-polarised): from 31 s (36 k-points, 4 steps) to 3.4 min (72 k-points, 16 steps) on 16 vCPUs (AMD EPYC), summing to 7.2 min.", "r²SCAN+rVV10 single point with band energies (20 atoms, 180 k-points, bands at 110 k-points, spin-polarised): 95 s on 16 vCPUs (AMD EPYC).", "r²SCAN+rVV10 single point with density of states (20 atoms, 42 k-points, 336-point k-mesh for the density of states, spin-polarised): 37 s on 16 vCPUs (AMD EPYC).", "r²SCAN+rVV10+SOC single point with density of states (20 atoms, 42 k-points, 336-point k-mesh for the density of states): 2.1 min on 16 vCPUs (AMD EPYC).", "Together these used 5.2 vCPU-hours."]}}